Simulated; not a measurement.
{"formula": "La4CoCd", "space_group": "F-43m", "property": "Bader charges", "method": {"name": "r²SCAN, with Bader's analysis of the density", "program": "our DFT code", "known_error": "In our tests on over 100 crystals, our DFT code's and VASP's mean charges of an element differed by 0.01 e in the median, and by about 0.3 e at most, in perchlorates, where our DFT code's match a calculation with all the electrons."}, "notes": ["Sites are numbered by element in the order of the structure's list, and are given only where an element's atoms differ by 0.05 e or more.", "A Bader charge is not an oxidation state: in a salt it's usually smaller, and in an alloy it also counts how the atoms share the space.", "Our own script averages the atoms' charges, and gives any maximum of the density on a bond between two like atoms of a non-metal or metalloid to those atoms.", "Electrons between the atoms, as in an electride, count as an atom's unless the density has a maximum there.", "The remaining notes are on the crystal's structure and ground state.", "r²SCAN puts the magnetic metals Cr, Fe and Co too low in energy beside many of their compounds, so one that has been made can seem unstable, most of all where that element is among its competing phases."], "structure": {"cell": {"a": 14.067}, "sites": [["La", "16e", 0.0953, 0.0953, 0.0953], ["La", "24f", 0.3087, 0, 0], ["La", "24g", 0.5606, 0.25, 0.25], ["Co", "16e", 0.8896, 0.8896, 0.8896], ["Cd", "16e", 0.3276, 0.3276, 0.3276]], "relaxed_in": "r²SCAN", "starting_structure": "a calculated one from the Materials Project"}, "values": {"mean_charges_e": {"La": 0.72, "Co": -1.65, "Cd": -1.11}, "charges_of_unlike_sites_e": {"La1": 0.87, "La2": 0.63, "La3": 0.72}, "mean_basin_volumes_Å3": {"La": 28.9, "Co": 24.7, "Cd": 32.1}, "electrons_outside_the_atoms_per_formula_unit": 0.13}, "ground_state": {"method": "r²SCAN", "program": "our DFT code", "energy_above_hull_meV_per_atom": 5, "magnetic_order": "none"}, "notes_on_the_results": {"notes": ["The density has maxima away from the nuclei, whose 0.13 electrons per formula unit belong to no atom."]}, "run_times": {"this_property": ["Our DFT code, r²SCAN single point with Bader charges (24 atoms, 5×5×5 k-mesh): 1.9 min on 4 vCPUs (AMD EPYC)."]}}